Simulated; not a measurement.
{"formula": "SnSiSe4", "space_group": "P-42c", "property": "Bader charges", "method": {"name": "r²SCAN+rVV10, with Bader's analysis of the density", "program": "our DFT code", "known_error": "In our tests on over 100 crystals, our DFT code's and VASP's mean charges of an element differed by 0.01 e in the median, and by about 0.3 e at most, in perchlorates, where our DFT code's match a calculation with all the electrons."}, "notes": ["A Bader charge is not an oxidation state: in a salt it's usually smaller, and in an alloy it also counts how the atoms share the space.", "Our own script averages the atoms' charges, and gives any maximum of the density on a bond between two like atoms of a non-metal or metalloid to those atoms.", "The values leave out spin–orbit coupling."], "caution": "The crystal's structure or ground state is in some doubt; see the notes after the results.", "values": {"mean_charges_e": {"Sn": 1.28, "Si": 2.2, "Se": -0.87}, "mean_basin_volumes_Å3": {"Sn": 20.9, "Si": 8.5, "Se": 34.3}}, "structure": {"cell": {"a": 5.861, "c": 9.689}, "sites": [["Sn", "2e", 0, 0, 0], ["Si", "2b", 0.5, 0, 0.25], ["Se", "8n", 0.2544, 0.2829, 0.6296]], "relaxed_in": "r²SCAN+rVV10", "starting_structure": "a calculated one from the Alexandria database"}, "ground_state": {"method": "r²SCAN+rVV10", "program": "our DFT code", "energy_above_hull_meV_per_atom": 33, "magnetic_order": "none"}, "notes_on_the_results": {"notes": ["The remaining notes are on the crystal's structure and ground state.", "At its size, the gap in r²SCAN+rVV10 is typically 20 to 40% too narrow, by our tests, and can be under half the real one."]}, "run_times": {"this_property": ["Our DFT code, r²SCAN+rVV10 single point with Bader charges (12 atoms, 128 k-points): 31 s on 4 vCPUs (AMD EPYC)."]}}